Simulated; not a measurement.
{"conductor": "VSi2 (C40)", "space_group": "P6_222 (180)", "shape": "a free-standing wire along [0001]", "atoms_in_the_bare_cut's_repeat": "V9Si18", "nominal_diameter_nm_at_r²SCAN's_lattice": 0.82, "series": ["The wires of VSi2 (C40) along [0001]", "Conductors' bare wires of about 0.8 nm in diameter"], "about": "The ballistic conductance counts the channels that are open along the current, with the atoms at rest. It's the most that this perfect periodic structure could pass, with ideal contacts, and isn't a resistivity: a real line conducts far less once it's longer than a mean free path, and roughness can scatter its surface's states most.", "method": "Plane-wave PAW DFT in VASP, in r²SCAN, PBEsol and RPBE, at 450 eV, with the datasets Si and V_pv, about 11 Å of vacuum and no dipole correction. The structure is r²SCAN's, and in PBEsol and RPBE it's scaled evenly to that method's own bulk volume, without being relaxed again. The self-consistent run, which gives the work function, has a Gaussian smearing of 0.06 eV, and k-points that span 60 Å or more. In its fixed potential we took the bands and their slopes at 30 k-points in r²SCAN, on a mesh that is 3 times as fine near the Fermi level. Our own script then continued each level linearly across its cell of that mesh, found the chemical potential at 300 K, and averaged the number of open channels over the electrons' energies. The bulk's values are calculated likewise, along the same direction. The nominal diameter and cross-section are those of a cylinder that holds the conductor's atoms at the bulk's mean volume for an atom. The excess energy is at 0 K, over as much of the bulk crystal as its atoms make. 1 fΩ m² is 10⁻¹⁵ Ω m², and one quantum is 77.5 µS.", "structure_found_by": "Of the round cuts of about this diameter through the crystal, we took the one that breaks the fewest bonds for its girth and keeps near the formula, by a count of bonds and not by DFT. It keeps r²SCAN's bulk lattice along its axis, in the shortest repeat. PBEsol relaxed all its atoms, both as cut and from a shaken start with no symmetry. The shaken one ended no lower, to within 8 meV, so r²SCAN then relaxed the other. Longer repeats and other packings weren't searched, so it needn't be the lowest form, and a real wire might reconstruct or break up. r²SCAN's relaxation has 0.1 eV of smearing, and k-points that span 80 Å or more. With those it also tried a start with parallel moments and one with mixed signs, and larger moments where a start didn't settle. The cell is 0.271 eV lower with moments, so it was relaxed again with them, and the other methods start from those. Each method's final run also started from larger moments, whose state is taken, with no further relaxation, if it's over 3 meV lower. r²SCAN was also searched again with its final run's settings, from parallel and mixed moments, and the lowest settled state is taken if it's over 3 meV lower, in that method alone and with no further relaxation. Another magnetic order may be lower still.", "tests": "Our sums gave free electrons' exact conductance within 1% in one, two and three dimensions, but they can miscount at a node or a small gap, usually upwards, unless the mesh there is very fine. Several metals' bulk conductances are within about 1% of those that a second code, our DFT code, gave by another method, and CoSi's and CuAl2's within 3%. A finer mesh moved most tested bulks' by at most about 1%. In six wires, of Cu, Ru, Mo, NiAl, CoSi and NbAs, a cutoff of 600 eV, 5 Å more vacuum or denser k-points in the self-consistent run moved r²SCAN's conductance by at most 1.3%, its excess energy by 0.2% and its work function by 0.09 eV (2%). Two other settings matter more. ", "lab_check": "The conductance hasn't been checked against measurements. The work functions missed our check, on 24 clean faces of ten elements, in films of 1.5 nm or more, against Derry, Kern and Worth's recommended values (as arXiv:1902.07811 quotes them). On average r²SCAN's were 0.28 eV (5.9%) off, PBEsol's 0.20 eV (4.2%) and RPBE's 0.41 eV (8.7%), mostly too low, where our mark was 5%. Their changes between faces were 38 to 43% off, against a mark of 35%, though about 89% had the right sign.", "doubts": ["Some of these results are doubtful; see the notes after them."], "results": {"r²SCAN": {"ballistic_conductance_along": {"[0001]": {"in_quanta_of_2e2_over_h": 1.42, "per_area_of_the_cross_section_per_fOhm_m2": 0.206, "the_bulk's_per_fOhm_m2": 0.403, "over_the_bulk's": 0.511, "quanta_with_the_chemical_potential_shifted_by_eV": {"-0.2": 1.22, "-0.1": 1.38, "+0.1": 1.36, "+0.2": 1.25}, "percent_in_the_up_spin": 67, "conductivity_over_the_bulk's_if_all_states_had_one_lifetime": 0.18}}, "density_of_states_at_the_chemical_potential_per_eV_and_atom_of_the_conductor": 0.388, "the_bulk's_density_of_states": 0.635, "work_function_eV": 4.38, "excess_energy_eV_per_atom": 0.844, "excess_energy_per_nominal_surface_J_m2": 2.23, "moments_in_the_atoms'_spheres_muB": {"least": -1.48, "most": 1.8, "sum": 2.94}}, "PBEsol": {"lengths_scaled_by": 0.9987, "ballistic_conductance_along": {"[0001]": {"in_quanta_of_2e2_over_h": 1.79, "per_area_of_the_cross_section_per_fOhm_m2": 0.26, "the_bulk's_per_fOhm_m2": 0.437, "over_the_bulk's": 0.595, "quanta_with_the_chemical_potential_shifted_by_eV": {"-0.2": 2.06, "-0.1": 1.67, "+0.1": 1.49, "+0.2": 2.62}, "percent_in_the_up_spin": 53, "conductivity_over_the_bulk's_if_all_states_had_one_lifetime": 0.226}}, "density_of_states_at_the_chemical_potential_per_eV_and_atom_of_the_conductor": 0.64, "the_bulk's_density_of_states": 0.719, "work_function_eV": 4.35, "excess_energy_eV_per_atom": 0.937, "excess_energy_per_nominal_surface_J_m2": 2.48, "moments_in_the_atoms'_spheres_muB": {"least": -0.67, "most": 1.0, "sum": 1.09}, "another_state_of_the_spins": {"from": "the relaxation's own state, so the values above are from larger starting moments", "the_cell's_energy_over_the_state_above_eV": 0.094, "moments_muB": {"least": -0.53, "most": 0.58, "sum": 0.01}, "conductance_per_area_per_fOhm_m2": {"[0001]": 0.203}}}, "RPBE": {"lengths_scaled_by": 1.0118, "ballistic_conductance_along": {"[0001]": {"in_quanta_of_2e2_over_h": 1.23, "per_area_of_the_cross_section_per_fOhm_m2": 0.174, "the_bulk's_per_fOhm_m2": 0.414, "over_the_bulk's": 0.42, "quanta_with_the_chemical_potential_shifted_by_eV": {"-0.2": 1.93, "-0.1": 1.83, "+0.1": 1.51, "+0.2": 1.62}, "percent_in_the_up_spin": 78, "conductivity_over_the_bulk's_if_all_states_had_one_lifetime": 0.155}}, "density_of_states_at_the_chemical_potential_per_eV_and_atom_of_the_conductor": 0.448, "the_bulk's_density_of_states": 0.732, "work_function_eV": 4.22, "excess_energy_eV_per_atom": 0.76, "excess_energy_per_nominal_surface_J_m2": 1.96, "moments_in_the_atoms'_spheres_muB": {"least": -0.85, "most": 1.4, "sum": 2.29}}}, "agreement_on_the_conductance_per_area": {"[0001]": {"range_across_methods_as_percent_of_their_mean": 40, "it_is": "below the bulk's in every method"}}, "inside_the_wire": {"about": "In r²SCAN. The shares of the conductance along [0001] weigh each state by its projections on the atoms' spheres, which favour d orbitals.", "a_bond_joins_atoms_of_the_ideal_cut_within_A": 2.99, "percent_of_the_bulk's_bonds_lost": 30, "mean_change_in_a_bond's_length_percent": -0.6, "widest_distance_across_between_nuclei_A": 7.4, "percent_of_atoms_that_lost_a_bond": 81, "percent_of_the_conductance_on_those": 82}, "structure_in_r²SCAN": {"repeat_A": [[6.3219, 0.0, 0.0]], "currents'_directions": {"[0001]": [1.0, 0.0, 0.0]}, "atoms_A": [["Si", 5.27, 4.708, 8.083], ["Si", 1.104, 3.73, 7.428], ["Si", 3.125, 5.72, 7.462], ["V", 3.175, 3.688, 8.812], ["V", 1.029, 5.737, 8.82], ["Si", 3.23, 3.489, 6.197], ["Si", 0.99, 5.989, 6.18], ["Si", 1.041, 3.525, 10.082], ["Si", 3.148, 5.918, 10.094], ["Si", 5.289, 4.733, 5.501], ["V", 5.269, 4.738, 10.605], ["V", 5.337, 2.45, 6.994], ["V", 5.199, 6.957, 6.989], ["Si", 5.109, 2.29, 9.528], ["Si", 5.431, 7.178, 9.522], ["Si", 1.094, 5.551, 11.548], ["Si", 3.13, 3.89, 11.549], ["V", 1.145, 3.801, 4.927], ["V", 3.12, 5.676, 4.941], ["V", 3.173, 7.973, 8.666], ["V", 1.022, 1.493, 8.65], ["Si", 3.261, 1.375, 7.64], ["Si", 0.919, 8.061, 7.685], ["Si", 1.366, 7.772, 10.373], ["Si", 2.833, 1.691, 10.371], ["Si", 3.03, 7.809, 6.165], ["Si", 1.184, 1.635, 6.154]], "their_moments_muB": [0.02, -0.02, 0.02, -0.14, -0.34, 0.01, 0.0, -0.03, -0.03, 0.02, 1.42, -0.52, -0.77, -0.05, -0.04, -0.02, -0.02, 1.8, -1.48, 1.71, 1.46, -0.02, -0.02, -0.01, 0.0, 0.0, -0.04]}, "notes_on_the_results": {"doubts": ["It has moments in r²SCAN, unlike the bulk in these runs. r²SCAN tends to overestimate a metal's moments, so they may be too large or spurious.", "In PBEsol two starts ended in different states of the spins. "]}, "run_times": ["r²SCAN relaxation of a bulk crystal, in VASP, 2 runs (9 atoms): 75 to 182 s each on 16 vCPUs (AMD EPYC, Intel Xeon).", "r²SCAN bands of a bulk crystal, in VASP (9 atoms): 498 s on 32 vCPUs (AMD EPYC).", "PBEsol relaxation of a bulk crystal, in VASP, 2 runs (9 atoms): 41 to 96 s each on 16 vCPUs (AMD EPYC).", "PBEsol bands of a bulk crystal, in VASP (9 atoms): 171 s on 32 vCPUs (AMD EPYC).", "RPBE relaxation of a bulk crystal, in VASP, 2 runs (9 atoms): 20 to 122 s each on 16 vCPUs (AMD EPYC, Intel Xeon).", "RPBE bands of a bulk crystal, in VASP (9 atoms): 220 s on 32 vCPUs (AMD EPYC).", "PBEsol relaxation of a wire, in VASP, 2 runs (27 atoms): 1,181 to 1,246 s each on 32 vCPUs (AMD EPYC).", "r²SCAN relaxation of a wire, in VASP, 2 runs (27 atoms): 1,315 to 1,747 s each on 32 vCPUs (Intel Xeon).", "r²SCAN single point of a wire, in VASP, 6 runs (27 atoms): 426 to 16,961 s each on 32 vCPUs (AMD EPYC, Intel Xeon).", "r²SCAN relaxation of a wire, in VASP, which ended unfinished, 2 runs (27 atoms): 2,334 to 2,607 s each on 32 vCPUs (AMD EPYC).", "r²SCAN bands of a wire, in VASP (27 atoms): 2,046 s on 32 vCPUs (AMD EPYC).", "r²SCAN single point of a bulk crystal, in VASP (9 atoms): 119 s on 16 vCPUs (Intel Xeon).", "PBEsol bands of a wire, in VASP, 2 runs (27 atoms): 1,624 to 2,505 s each on 32 vCPUs (Intel Xeon).", "PBEsol single point of a wire, in VASP (27 atoms): 805 s on 32 vCPUs (AMD EPYC).", "PBEsol single point of a bulk crystal, in VASP (9 atoms): 49 s on 16 vCPUs (AMD EPYC).", "RPBE bands of a wire, in VASP (27 atoms): 1,120 s on 32 vCPUs (AMD EPYC).", "RPBE single point of a wire, in VASP (27 atoms): 346 s on 32 vCPUs (AMD EPYC).", "RPBE single point of a bulk crystal, in VASP (9 atoms): 59 s on 16 vCPUs (AMD EPYC)."]}